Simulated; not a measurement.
{"property": "XPS core-level shifts at a defect", "host": "rock-salt MgO", "formula": "MgO", "space_group": "Fm-3m", "defect": "Ga on a site of Mg next to Na on a site of Mg", "symbol": "Ga_Mg–Na_Mg(0)", "charge": 0, "series": ["Core-level shifts of Ga in rock-salt MgO", "Core-level shifts of Na in rock-salt MgO", "Core-level shifts of the host's atoms around a guest on a site of Mg next to Na on a site of Mg in rock-salt MgO"], "method": "Every value is calculated by DFT, and not measured, in the plane-wave PAW program VASP 6.6.1. The cell has 160 sites, on a lattice from r²SCAN in our DFT code, with one mean-value k-point, a cutoff of 410 eV, a finer grid for the density than usual and the PAW files Ga_d_GW, Mg_GW, Na_pv and O. The start is the lowest state of this charge in an earlier search of many sites, shapes and spins, in r²SCAN and HSE06. Its relaxation is in the meta-GGA r²SCAN, as a closed shell. That state's bonds, charges and core levels are used to choose at most three atoms, within 5.5 Å of the defect. On that structure, r²SCAN, the screened hybrid HSE06 and the GGA PBEsol give each one's binding energy as the difference of two total energies (ΔSCF), without and with a whole core hole. Its electron leaves the cell, the valence electrons relax, and the atoms and the other core electrons are held. The hole has no spin, and there is no spin–orbit coupling. Such an energy holds a constant of the PAW file, so only its shift is given, from a reference in the same supercell. Our own code aligns each cell with the perfect one by its far atoms' core levels, and takes out the potential of a charged defect's images, as Kumagai and Oba's point charges (Phys. Rev. B 89, 195205) in the crystal's calculated static permittivity. Bader charges are from critic2, with the smooth valence density summed in the whole density's basins, so they can differ from all-electron ones. The warm-ups start from neutral atoms' density, which in a charged cell draws a harmless warning from VASP's mixer (BRMIX).", "definitions": "A positive shift is to a higher binding energy. It's that between two peaks of one sample, with one Fermi level, in the limit of few defects. A defect that moves the Fermi level also moves all the peaks together, which isn't counted. A charged defect's own potential is counted, with no screening by free carriers or by a nearby defect of the other sign. The initial-state part is from the Kohn–Sham core level in the ground state, and the screening part is the rest, which is negative where the electrons screen the hole better than at the reference. The final state is the one that an SCF with a closed shell reached, and there are no satellites, widths or intensities. Few atoms lie beside a dilute defect, so a shift doesn't show that its peak could be seen. A small v is a vacancy.", "lab_check": "This method missed its lab check, whose mark was a mean miss of 25%. On 36 shifts of a host's atom with one or two known bonds changed, r²SCAN's mean miss was 0.63 eV, or 56% of the measured shifts' mean size (59% in HSE06 and 52% in PBEsol). Of the 34 that were measured at 0.3 eV or more, it gave 33 the right sign and 1 almost no shift, but it gave the smaller shift of Si–H in silicon the wrong sign. All are lines of O, C, Si, Ge or As, so no metal's line was checked, and none was measured at a lone defect in a bulk crystal. They are of the same bond at a surface, at an interface or in a film, where its strain, screening and charge differ. Our shift was too large in 13 of the 14 where our defect was charged (mostly O–H), and too small in 15 of the 22 where it was neutral. On 6 shifts between two forms of a guest, mostly in heavily doped or implanted samples, r²SCAN's mean miss was 2.55 eV (89%), with every sign right. Most of that miss is from two shifts in SiO₂ between forms of opposite charge, which it made about 2.5 times too large.", "known_error": "In our tests in r²SCAN, a cell about twice as large moved 35 shifts at 16 charged defects by a mean 0.02 eV (1.5% of their mean size) and at most 0.08, and 12 shifts at 6 neutral ones by a mean 0.04 eV (6%) and at most 0.15, at a deep defect in silicon. A cutoff of 600 eV with harder PAW files for the light elements moved 20 shifts by a mean 0.01 eV (0.7%). Like atoms' core levels in the perfect cells differ by up to 0.04 eV, and mostly by under 0.01, so a shift of under 0.1 eV means little. Searching 61 defects again, with three times the random moves, found a lower state at 7 of their 183 stable charges (4%).", "lines": [{"line": "Ga 2p", "atom": "Ga1", "which": "the defect's own Ga", "neighbours_in_r²SCAN": "6 O at 2.00 to 2.07 Å", "Bader_charge_in_r²SCAN_e": 1.91, "against": "the line of Ga_Mg(+1) in the same crystal", "shift_eV": {"r²SCAN": -0.42, "HSE06": -0.42, "PBEsol": -0.42}, "agreement_between_methods": "The three methods agree on the sign. They span 0.00 eV, or 0% of their mean size.", "parts_in_r²SCAN_eV": {"initial_state": -0.42, "screening": 0.0}, "alignment_and_images_included_in_r²SCAN_eV": -0.37, "reference_sites_in_r²SCAN": [{"neighbours": "6 O at 2.03 Å", "Bader_charge_e": 1.91}]}, {"line": "Na 1s", "atom": "Na2", "which": "the defect's own Na", "neighbours_in_r²SCAN": "6 O at 2.20 to 2.22 Å", "Bader_charge_in_r²SCAN_e": 0.82, "against": "the line of Na_Mg(-1) in the same crystal", "shift_eV": {"r²SCAN": 0.46, "HSE06": 0.46, "PBEsol": 0.44}, "agreement_between_methods": "The three methods agree on the sign. They span 0.02 eV, or 4% of their mean size.", "parts_in_r²SCAN_eV": {"initial_state": 0.46, "screening": 0.0}, "alignment_and_images_included_in_r²SCAN_eV": 0.39, "reference_sites_in_r²SCAN": [{"neighbours": "6 O at 2.22 Å", "Bader_charge_e": 0.82}]}, {"line": "O 1s", "atom": "O3", "which": "the O whose bonds the defect changes most, or one of several such, which is on or near a site of its own, 2.0 Å from the nearest part of the defect", "neighbours_in_r²SCAN": "1 Ga at 2.00 Å, 4 Mg at 2.02 to 2.20 Å and 1 Na at 2.22 Å", "Bader_charge_in_r²SCAN_e": -1.56, "against": "the line of O in the perfect crystal", "shift_eV": {"r²SCAN": 0.04, "HSE06": 0.06, "PBEsol": 0.04}, "agreement_between_methods": "The three methods agree that it's within 0.1 eV of zero. They span 0.02 eV.", "parts_in_r²SCAN_eV": {"initial_state": 0.24, "screening": -0.2}, "alignment_and_images_included_in_r²SCAN_eV": 0.02, "reference_sites_in_r²SCAN": [{"neighbours": "6 Mg at 2.10 Å", "Bader_charge_e": -1.67}]}], "structure_in_r²SCAN": {"shape": "One Ga lies on a 6-fold site of Mg, with 6 O at 2.00 to 2.07 Å. One Na lies on a 6-fold site of Mg, with 6 O at 2.20 to 2.22 Å. Those two atoms are 2.96 Å apart.", "largest_force_eV_per_Å": 0.02, "triplet_above_the_closed_shell_at_this_structure_and_k_point_eV": 5.91, "nearest_and_most_shifted_atoms": {"columns": "atom, x, y and z (Å from the defect's middle), Bader charge (e), and initial-state shift (eV; Ga 2p, Mg 2p, Na 1s and O 1s) from its own site in the perfect crystal, or for one of the defect's own atoms from its reference", "rows": ["Ga1 0.000 1.047 1.046 +1.91 -0.42", "Na2 0.000 -1.047 -1.046 +0.82 +0.46", "O3 0.000 1.175 -0.950 -1.56 +0.24", "O4 0.000 -0.949 1.174 -1.56 +0.23", "O5 -2.041 1.071 1.070 -1.59 +0.62", "O6 2.041 1.071 1.070 -1.59 +0.62", "O7 0.000 1.083 3.114 -1.60 +0.54", "O8 0.000 3.116 1.082 -1.60 +0.54", "O9 0.001 -3.250 -1.029 -1.65 -0.52", "O10 0.000 -1.029 -3.251 -1.65 -0.52", "O11 2.215 -1.030 -1.030 -1.65 -0.51", "O12 -2.215 -1.030 -1.030 -1.65 -0.51", "Mg13 0.000 -3.120 -3.121 +1.67 -0.08", "Mg14 -2.085 -3.122 -1.039 +1.67 -0.10", "Mg15 2.086 -3.122 -1.039 +1.67 -0.10", "Mg16 -2.085 -1.039 -3.123 +1.67 -0.09"]}, "references": {"Ga_Mg(+1)": "One Ga lies on a 6-fold site of Mg, with 6 O at 2.03 Å.", "Na_Mg(-1)": "One Na lies on a 6-fold site of Mg, with 6 O at 2.22 Å."}, "primitive_cell_Å": ["2.1019 -2.1019 0.0000", "-2.1019 0.0000 -2.1019", "2.1019 2.1019 0.0000"], "supercell_matrix": [[1, 4, 5], [-1, -2, 3], [3, -2, -1]], "nearest_image_Å": 12.6}, "run_times": ["r²SCAN relaxation in VASP, with core levels and a triplet's single point, 3 runs (160 atoms): 269 to 529 s each on 16 vCPUs (AMD EPYC, Intel Xeon).", "r²SCAN relaxation of the perfect cell in VASP, with core levels (160 atoms): 172 s on 16 vCPUs (AMD EPYC).", "r²SCAN single point in VASP, and its Bader charges in critic2, 4 runs (160 atoms): 252 to 406 s each on 16 vCPUs (AMD EPYC, Intel Xeon).", "r²SCAN single points without a core hole and with each, in VASP, from a semilocal warm-up, 4 runs (160 atoms): 284 to 665 s each on 16 vCPUs (AMD EPYC, Intel Xeon).", "HSE06 single point without a core hole, in VASP, from a semilocal warm-up, 4 runs (160 atoms): 680 to 808 s each on 16 vCPUs (AMD EPYC).", "HSE06 single point with a core hole, in VASP, from a semilocal warm-up, 6 runs (160 atoms): 479 to 832 s each on 16 vCPUs (AMD EPYC, Intel Xeon).", "PBEsol single points without a core hole and with each, in VASP, from a semilocal warm-up, 4 runs (160 atoms): 120 to 422 s each on 16 vCPUs (AMD EPYC, Intel Xeon).", "PBEsol single point without a core hole, in VASP, from a semilocal warm-up (160 atoms): 72 s on 16 vCPUs (AMD EPYC)."]}